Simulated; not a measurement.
{"formula": "Sc11Ru4", "space_group": "Fm-3m", "property": "Bader charges", "method": {"name": "r²SCAN, with Bader's analysis of the density", "program": "our DFT code", "known_error": "In our tests on over 100 crystals, our DFT code's and VASP's mean charges of an element differed by 0.01 e in the median, and by about 0.3 e at most, in perchlorates, where our DFT code's match a calculation with all the electrons."}, "notes": ["Sites are numbered by element in the order of the structure's list, and are given only where an element's atoms differ by 0.05 e or more.", "A Bader charge is not an oxidation state: in a salt it's usually smaller, and in an alloy it also counts how the atoms share the space.", "Our own script averages the atoms' charges, and gives any maximum of the density on a bond between two like atoms of a non-metal or metalloid to those atoms.", "Electrons between the atoms, as in an electride, count as an atom's unless the density has a maximum there."], "values": {"mean_charges_e": {"Sc": 1.27, "Ru": -3.5}, "charges_of_unlike_sites_e": {"Sc1": 1.29, "Sc2": 1.21, "Sc3": 1.32, "Ru1": -3.56, "Ru2": -3.6, "Ru3": -3.47}, "mean_basin_volumes_Å3": {"Sc": 13.0, "Ru": 38.3}}, "structure": {"cell": {"a": 13.336}, "sites": [["Sc", "24e", 0.1974, 0, 0], ["Sc", "32f", 0.156, 0.156, 0.156], ["Sc", "32f", 0.3835, 0.3835, 0.3835], ["Ru", "4a", 0, 0, 0], ["Ru", "4b", 0.5, 0.5, 0.5], ["Ru", "24d", 0, 0.25, 0.25]], "relaxed_in": "r²SCAN", "starting_structure": "a calculated one from the Materials Project"}, "ground_state": {"method": "r²SCAN", "program": "our DFT code", "energy_above_hull_meV_per_atom": 0, "magnetic_order": "none"}, "run_times": {"this_property": ["Our DFT code, r²SCAN single point with Bader charges (30 atoms, 6×6×6 k-mesh): 36 s on 16 vCPUs (AMD EPYC)."]}}